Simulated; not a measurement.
{"formula": "InS", "space_group": "Pnnm", "property": "point defect", "of": {"defect": "F on S's site"}, "method": {"name": "HSE06 supercell at one k-point, with the atoms held where r²SCAN left them after a search in PBEsol, and corrected for its size", "program": "VASP 6.6.1, with our DFT code for the band gap and the permittivities, and pydefect 0.10.1 for the correction", "known_error": "Twenty donors' levels were 0.13 eV from measured ones on average, but the eight deeper than 0.1 eV were 0.3 off and the worst 1.2."}, "notes": ["Charges from +1 to −1 were calculated, in a supercell of 48 atoms whose images lie 10.2 Å apart. There, at one mean-value k-point, away from Γ, VASP relaxed nine defect structures with PBEsol, and then, with r²SCAN, the best at each charge that the defect held. A relaxation stops, often at its first step in the second functional, once it is predicted to gain under 4 meV more in the first or 8 meV in the second, and that gain is counted. One that runs out of steps may have up to 50 meV left. The size correction (after Kumagai and Oba) uses a static permittivity of 12.7 to 15.5 by axis.", "Only the nearest neighbours are listed, so longer bonds may be left out.", "The remaining notes are on the crystal's structure and ground state.", "The gap in r²SCAN is typically 20 to 30% too narrow, by our tests."], "caution": "Some of these results are doubtful; see the notes after them.", "structure": {"cell": {"a": 4.703, "b": 10.658, "c": 3.964}, "sites": [["In", "4g", 0.124, 0.1194, 0], ["S", "4g", 0.0417, 0.6552, 0]], "relaxed_in": "r²SCAN", "starting_structure": "a measured one from the Crystallography Open Database"}, "values": {"host_band_gap_eV": 2.2, "stable_charges": [1, -1], "transition_levels": [{"charges": "+1/-1", "above_valence_band_eV": 1.79, "below_conduction_band_eV": 0.41}]}, "ground_state": {"method": "r²SCAN", "program": "our DFT code", "energy_above_hull_meV_per_atom": 0, "magnetic_order": "none"}, "notes_on_the_results": {"notes": ["VASP then ran HSE06 on two of the defect's structures and on the perfect cell, with the atoms held. Those are the states that were stable in r²SCAN or might become so, and the hybrid hasn't tested any other charge. The valence-band top is the perfect cell's highest level, moved by r²SCAN's step from its k-point to the true top, and the gap of 2.2 eV is HSE06's by our DFT code.", "As the Fermi level rises through the gap, the defect's charge goes from +1 to −1. (+1/−1) lies 1.79 eV above the valence-band top and 0.41 eV below the conduction-band bottom. It takes more than one electron at once (negative U), and there the charge 0 lies 0.39 eV higher by a hydrogen-like estimate.", "Counting from the valence-band top, the study from r²SCAN's energies, in the same gap, has (+1/−1) at 1.72 eV.", "At a charge of +1, it has 3 In at 2.30 to 2.42 Å, where S had 3 In at 2.53 to 2.56 Å, and lies 0.6 Å off the site. At a charge of −1, it has 2 In at 2.14 to 2.34 Å, where S had 3 In at 2.53 to 2.56 Å, and lies 0.8 Å off the site.", "Another form of this crystal is 5 meV per atom lower, so this one may be unstable to a distortion that this supercell can't hold.", "The remaining notes are on the crystal's structure and ground state.", "Its volume ends 7% larger than in the measured structure from which it began, which is beyond the usual error."]}, "run_times": {"this_property": ["Our DFT code, r²SCAN single point (8 atoms, 48 k-points): 4 s on 4 vCPUs (AMD EPYC).", "Our DFT code, HSE06 single point with band energies (8 atoms, 64 k-points, bands at 6 k-points): 62 s on 16 vCPUs (AMD EPYC).", "Our DFT code, r²SCAN single point with band energies (8 atoms, 96 k-points, bands at 4 k-points): 6 s on 4 vCPUs (AMD EPYC).", "Our DFT code, r²SCAN DFPT Γ-point phonons, permittivity and Born charges with their ground state (8 atoms, 80 k-points, further k-points of its own for the field's response): 22 s on 16 vCPUs (AMD EPYC).", "pydefect, finite-size charge corrections, 10 runs: 2 to 3 s each on 4 vCPUs, summing to 25 s.", "Its runs, timed or not, include those on the perfect crystal, and the semilocal search for the defect's structures."]}}